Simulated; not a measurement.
{"formula": "Rb2K2IrO4", "space_group": "C2/m", "property": "band gap", "method": {"name": "HSE06, without phonons or spin–orbit coupling", "program": "dft", "known_error": "In our one test on a magnet of a 4d or 5d metal HSE06's gap was about 2 eV wider than the measured one, and in 44 magnetic insulators of 3d metals it missed by 0.7 eV on average."}, "notes": ["Whether the gap is direct is judged in the zone of the magnetic cell, which is twice as large as the crystal's primitive cell and folds its bands.", "Spin–orbit coupling, which is left out, may change this gap.", "The remaining notes are on the crystal's structure and ground state.", "The magnetic orders were compared without spin–orbit coupling, which is strong on Ir, and can change which is lowest.", "r²SCAN can choose the wrong magnetic order, or give one to a crystal that really has none."], "values": {"band_gap_eV": 2.37, "gap_type": "direct", "least_direct_gap_eV": 2.37, "band_gap_with_spin_orbit_eV": null}, "structure": {"cell": {"a": 9.67, "b": 6.435, "c": 6.057, "beta": 107.53}, "sites": [["Rb", "4i", 0.3834, 0, 0.1631], ["K", "4i", 0.195, 0, 0.5914], ["Ir", "2a", 0, 0, 0], ["O", "8j", 0.1124, 0.2098, 0.1994]], "relaxed_in": "r²SCAN", "starting_structure": "a calculated one, made by putting other elements into a structure from the Materials Project or the Crystallography Open Database and relaxing it with the learned potential PET-OMat"}, "ground_state": {"method": "r²SCAN", "program": "dft", "energy_above_hull_meV_per_atom": 0, "band_gap_eV": 1.05, "band_gap_with_spin_orbit_eV": 0.94, "magnetic_order": "antiferromagnetic"}, "notes_on_the_results": {"notes": ["HSE06 with spin–orbit coupling isn't set up here for magnets. The change that the coupling makes in r²SCAN would leave a gap of 2.26 eV, but what it does to this partly filled shell there needn't hold in HSE06."]}, "run_times": {"this_property": ["HSE06 single point with band energies (18 atoms, 30 k-points, bands at 4 k-points, spin-polarised): 33 s on 16 vCPUs (AMD EPYC)."]}}